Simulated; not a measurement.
{"formula": "Ag2CdGeTe2Se2", "space_group": "C2", "property": "point defect", "of": {"defect": "N on Se's site"}, "method": {"name": "r²SCAN+rVV10 supercell at one k-point, searched from several starting structures in PBEsol, corrected for its size, and set against HSE06's band edges", "program": "VASP 6.6.1, with our DFT code for the band edges and the permittivity, and pydefect 0.10.1 for the correction", "known_error": "Twenty-four acceptors' levels were 0.26 eV from measured ones on average, and mostly too deep; formation energies were 0.5 eV off for Schottky and Frenkel pairs, nearly all in halides, and a like calculation of neutral oxygen vacancies was 0.8 eV off."}, "notes": ["Charges from +1 to −1 were calculated, in a supercell of 48 atoms whose images lie 11.5 Å apart. There, at one mean-value k-point, away from Γ, VASP relaxed nine defect structures with PBEsol, and then, with r²SCAN+rVV10, the best at each charge that the defect held. A relaxation stops, often at its first step in the second functional, once it is predicted to gain under 4 meV more in the first or 8 meV in the second, and that gain is counted. One that runs out of steps may have up to 50 meV left. The size correction (after Kumagai and Oba) uses a static permittivity of 11.1 to 12.1 by axis, from our DFT code's perturbation theory with r²SCAN. That functional gives this crystal a direct gap of only 0.35 eV, so the permittivity is a rough one, from a coarse k-mesh that avoids the points of high symmetry.", "N₂ is taken as no richer than at 1000 K and 1 bar, and all else is at 0 K.", "The remaining notes are on the crystal's structure and ground state.", "The ground state's two gaps alone don't show whether spin–orbit coupling has inverted the bands.", "r²SCAN+rVV10 puts Cu's and Ag's filled d levels too high, so such a compound's gap is typically 0.6 to 1.1 eV too narrow, and can close.", "With spin–orbit coupling a gap in r²SCAN+rVV10 is usually too narrow, unless the bands are inverted, so it needn't be nearer the real one than the gap without."], "caution": "Some of these results are doubtful; see the notes after them.", "structure": {"cell": {"a": 13.625, "b": 6.096, "c": 6.067, "beta": 115.02}, "sites": [["Ag", "4c", 0.2481, 0, 0.2837], ["Cd", "2a", 0, 0.5347, 0], ["Ge", "2b", 0, 0.0522, 0.5], ["Te", "4c", 0.1307, 0.7986, 0.8459], ["Se", "4c", 0.114, 0.2608, 0.3693]], "relaxed_in": "r²SCAN+rVV10", "starting_structure": "a calculated one from the Open Quantum Materials Database"}, "values": {"host_band_gap_eV": 0.8, "stable_charges": [0, -1], "transition_levels": [{"charges": "0/-1", "above_valence_band_eV": 0.1, "below_conduction_band_eV": 0.7, "kind": "probably a shallow acceptor"}], "formation_energy_with_fermi_level_at_valence_band_top_eV": {"0": 3.25, "-1": 3.35}, "formation_energy_with_fermi_level_in_mid_gap_eV": 2.95, "growth_for_these_energies": {"favours_the_defect": "most", "chemical_potentials_from_elements_at_0_K_eV": {"N": -1.03, "Se": -0.41}, "in_equilibrium_with": ["the phases into which the crystal would decompose, in its place", "N₂ gas at 1000 K and 1 bar", "elemental Te", "solid GeTe from Alexandria", "solid Cd₂GeSe₄ (structure by analogy)", "solid CdSe from the Materials Project"]}, "unpaired_electrons": {"0": 1, "-1": 0}}, "ground_state": {"method": "r²SCAN+rVV10", "program": "our DFT code", "energy_above_hull_meV_per_atom": 34, "magnetic_order": "none"}, "notes_on_the_results": {"notes": ["Aligned by the mean electrostatic potential, HSE06's valence-band top lies 0.31 eV below r²SCAN+rVV10's, and its conduction-band bottom 0.18 eV above r²SCAN+rVV10's, whose gap is 0.32 eV with the supercell's settings. These values leave out spin–orbit coupling, which narrows the ground state's gap by 0.11 eV. Unless it is said below, a deep level stays put while those edges move, so its depth changes by that edge's shift.", "At a charge of 0 the hole has a wide orbital made of the band's own states, so that hole's energy is counted from the valence-band top, and moves with it from r²SCAN to HSE06.", "At a charge of −1, it has 1 Ge at 1.80 Å, 1 Cd at 2.20 Å and 2 Ag at 2.21 to 2.24 Å, where Se had 1 Ge at 2.39 Å, 2 Ag at 2.60 to 2.63 Å and 1 Cd at 2.70 Å, and lies 0.3 Å off the site. At a charge of 0, with one unpaired electron and 42% of the atoms' spin on one N and two Ag, it has 1 Ge at 1.82 Å, 2 Ag at 2.18 Å and 1 Cd at 2.25 Å, where Se had 1 Ge at 2.39 Å, 2 Ag at 2.60 to 2.63 Å and 1 Cd at 2.70 Å, and lies 0.4 Å off the site, and one Ag atom has moved 1.0 Å towards the defect's site.", "These energies put the crystal 34 meV per atom above its competing phases of other formulas, so it is taken as level with them, which narrows the chemical potentials' range or fixes them.", "With the Fermi level at the valence-band top, the formation energy is 3.46 eV at a charge of +1. By these runs that charge is never stable, and in a larger cell the defect may not keep it.", "The level (0/−1) is probably shallow, since nearly all of its depth is the correction for the cell's size. Only the nearest neighbours are listed, so longer bonds may be left out."]}, "run_times": {"this_property": ["Our DFT code, r²SCAN single point, 2 runs (8 atoms): 8 s (48 k-points) and 28 s (180 k-points) on 4 vCPUs (Intel Xeon 6975P-C).", "Our DFT code, r²SCAN single point with band energies, 2 runs (8 atoms, 96 k-points): 15 s (bands at 5 k-points) and 68 s (bands at 185 k-points) on 4 vCPUs (Intel Xeon 6975P-C).", "Our DFT code, HSE06 single point with band energies (8 atoms, 75 k-points, bands at 2 k-points): 2.5 min on 16 vCPUs (AMD EPYC).", "Our DFT code, HSE06 single point (8 atoms, 75 k-points): 2.0 min on 16 vCPUs (AMD EPYC).", "Our DFT code, r²SCAN single point with band energies (8 atoms, 75 k-points, bands at 4 k-points): 16 s on 4 vCPUs (AMD EPYC).", "Our DFT code, r²SCAN DFPT permittivity and Born charges with their ground state (8 atoms, 32 k-points): 2.2 min on 16 vCPUs (AMD EPYC).", "Our DFT code, r²SCAN DFPT Γ-point phonons with their ground state (8 atoms, 32 k-points): 26 s on 16 vCPUs (AMD EPYC).", "pydefect, finite-size charge corrections, 8 runs: 2 to 3 s each on 4 vCPUs (AMD EPYC), summing to 23 s.", "Its runs, timed or not, include those on the perfect crystal, and any on an element, but not those behind its hull of competing phases."]}}